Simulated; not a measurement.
{"material": "amorphous SiO₂/largely crystalline HfO₂ with an oxide layer of 75% La and 25% P", "family": "dipole layers between amorphous silica and largely crystalline hafnia", "design": {"dopant": "La", "codopant": "P", "share": 25}, "added_cations_1e14_per_cm2": {"La": 5.44, "P": 1.81}, "method": "Learned potentials made this structure. NEP89 quenched the two films, and PET-MAD relaxed them, and then, with every mass set to 25 u, melted the middle of the stack at 5000 K, held it at 3200 K for 4.5 ps, cooled it to 1400 K in 9 ps and then to 100 K, and relaxed it. r²SCAN at 500 eV (PAW, Γ point, dipole correction) then relaxed it for up to 12 steps, towards 0.12 eV/Å. Atoms tagged 0 stayed where the potentials put them, and those tagged 2 moved as one body. The undoped stacks' and crystalline oxides' values were calculated beforehand in the DFT code, with the same PAW files. A threshold shift is the vacuum step of a blank, which is the same stack with a layer of HfO₂, less this stack's. In trials with P alone, no chain of bonds joined the silica to the hafnia in 3 of 16 cells. The shift of such a cell is that of two separate faces with the oxide between them, and not of a bonded gate stack.", "check_against_measurements": "This method missed its check: for six elements, differences between mean shifts were 0.32 V off, where 0.25 was allowed and predicting no change gives 0.44. That supports a large change's direction, and not its size. The other quantities are unchecked. No measured shift was compared for P.", "limits": "There is no silicon channel, gate metal or fixed charge, and the layer was put at the interface by hand. The potentials have no explicit long-range electrostatics. PET-MAD's energies favour large dipoles more than r²SCAN's do, so it probably exaggerates differences between layers. The slab's free faces can set its gap. The melt's height is fixed by an assumed volume for each oxide, which the added thickness mostly repeats.", "note": "This is one small glass. Its step scatters from glass to glass by 0.6 to 1.2 V, depending on the layer, so only the mean of many is a prediction. A state's shares are as the DFT code divides it among the atoms, and another division would give other shares.", "zero_of_the_shifts": "The blank only adds HfO₂ to HfO₂, which should shift nothing, yet its vacuum step lies 0.26 ± 0.05 V from that of the stack with no layer, for an unknown cause. So the zero of these shifts is unsure by about that much, and those from the blank were mostly more negative than the measured ones.", "threshold_shift_of_all_cells_V": {"mean": -0.515, "standard_error": 0.074, "cells": 128, "mean_from_the_stack_with_no_layer": -0.25}, "r2SCAN": {"vacuum_step_hafnia_less_silica_eV": -2.112, "slab_gap_eV": 3.254, "highest_filled_state_shares": {"O": 0.93, "Si": 0.02, "Hf": 0.0, "La": 0.04, "P": 0.0}, "lowest_empty_state_shares": {"O": 0.39, "Si": 0.0, "Hf": 0.61, "La": 0.0, "P": 0.0}, "threshold_shift_V": 0.257, "largest_force_left_eV_per_angstrom": 0.1, "dopants": {"La": {"effective_coordination_number": 4.53, "oxygen_bond_angstrom": 2.366, "share_of_its_oxygens_on_Si": 0.57, "share_of_its_oxygens_on_Hf": 0.3}, "P": {"effective_coordination_number": 3.92, "oxygen_bond_angstrom": 1.543, "share_of_its_oxygens_on_Si": 0.0, "share_of_its_oxygens_on_Hf": 0.5}}, "Si_O_Si_bridges": 40, "oxygens_on_one_Si": 16, "O_O_bonds": 0}, "structure_from_the_learned_potentials": {"cell_angstrom": [10.5, 10.5, 30.0], "elements": "O O O O O O O O O O Si O O Si O Si O Si Si Si O O Si O Si Si O O O O O O O O O Si Si Si Si O O O O Si Si Si Si O O O O O O Si O Si Si Si O Si Si O O O Si O O O O O O O Hf O O Hf O O O Hf Hf O Hf O Hf Hf Hf Hf O Hf O O Hf O O O Hf Hf Hf O O O O O O O O O O O O Hf Hf O Hf Hf O O O Hf O O Hf O O O O O Hf O O O O O O Hf O O Hf O O O O Hf O La O O O La O La O La O O O P O La O P O O La O", "tags": "0000001010011001100101110011100000010111111100110101001010111010101111111112112222111122112121221122222111122212112212111111212121221221221122221111111111111111111111", "positions_angstrom": [[5.554, 1.892, 6.327], [6.562, 4.452, 5.819], [10.26, 9.547, 7.765], [0.335, 1.472, 8.883], [4.855, 10.169, 7.692], [3.696, 0.195, 5.351], [7.936, 7.876, 13.383], [0.95, 10.071, 5.438], [0.834, 8.423, 12.453], [6.982, 8.707, 7.793], [5.445, 3.518, 6.621], [0.734, 7.518, 15.053], [3.553, 2.154, 14.883], [2.313, 3.588, 6.255], [0.058, 5.784, 8.03], [3.512, 7.082, 9.604], [3.311, 7.226, 14.104], [0.138, 5.9, 6.416], [1.889, 1.726, 8.487], [7.431, 9.404, 13.448], [4.656, 7.613, 8.597], [2.4, 6.493, 8.595], [2.24, 8.075, 15.081], [7.974, 3.715, 9.738], [2.177, 0.62, 5.811], [10.296, 10.442, 9.093], [6.813, 3.808, 12.133], [1.464, 4.67, 10.215], [9.015, 2.323, 11.673], [8.821, 9.131, 5.734], [3.919, 3.954, 6.164], [5.776, 3.847, 8.211], [0.394, 7.495, 6.066], [2.238, 0.575, 7.42], [6.264, 9.827, 5.551], [5.63, 10.444, 11.358], [7.304, 8.705, 6.179], [2.985, 1.718, 11.35], [1.025, 5.957, 9.278], [8.923, 5.141, 11.855], [8.921, 0.147, 9.974], [6.417, 5.776, 10.122], [2.858, 8.229, 10.556], [3.22, 5.597, 13.927], [7.601, 5.665, 6.261], [6.919, 4.729, 9.015], [8.413, 0.849, 11.357], [2.446, 9.646, 14.805], [7.612, 5.646, 7.884], [3.814, 5.837, 10.667], [9.173, 5.46, 5.815], [8.535, 10.386, 12.677], [2.057, 3.175, 7.802], [10.387, 9.056, 6.222], [0.829, 9.717, 10.088], [5.102, 0.3, 6.207], [3.685, 2.139, 16.505], [5.566, 8.991, 8.557], [2.158, 5.275, 12.689], [1.247, 8.41, 10.938], [8.259, 3.764, 11.356], [7.103, 7.134, 5.724], [4.378, 3.414, 17.312], [1.957, 2.213, 5.389], [2.728, 4.742, 11.245], [1.336, 4.87, 5.905], [5.617, 9.518, 10.059], [6.033, 9.416, 12.537], [3.465, 3.309, 11.516], [0.468, 7.086, 10.291], [2.835, 1.537, 9.761], [6.789, 1.07, 11.226], [3.078, 0.136, 20.564], [10.184, 1.65, 18.891], [8.194, 4.53, 20.148], [1.416, 7.254, 23.117], [3.252, 1.519, 19.148], [8.422, 7.006, 21.001], [8.415, 5.888, 24.592], [10.166, 4.589, 24.221], [4.918, 2.005, 23.12], [4.918, 5.886, 24.589], [8.586, 2.926, 18.932], [6.593, 9.773, 18.87], [1.488, 2.626, 18.945], [8.311, 8.305, 19.174], [6.664, 9.838, 24.219], [6.668, 4.592, 24.22], [0.059, 4.115, 19.293], [6.672, 0.547, 20.524], [6.664, 8.365, 22.827], [4.972, 1.79, 21.033], [1.415, 2.003, 23.121], [1.361, 1.733, 20.909], [1.414, 8.694, 24.642], [8.414, 0.636, 24.596], [6.705, 5.807, 20.576], [10.156, 0.357, 20.511], [10.164, 9.84, 24.22], [3.167, 3.115, 22.835], [10.166, 3.115, 22.833], [8.413, 8.695, 24.639], [4.919, 3.445, 24.646], [8.417, 9.701, 20.642], [3.607, 6.73, 18.842], [4.925, 7.032, 21.011], [5.177, 4.573, 20.235], [4.912, 0.636, 24.591], [10.166, 8.365, 22.83], [3.166, 8.366, 22.829], [4.972, 9.76, 20.787], [8.415, 7.253, 23.114], [3.31, 5.705, 20.506], [4.716, 5.09, 13.483], [4.915, 7.254, 23.115], [3.167, 4.589, 24.222], [1.255, 9.647, 20.538], [1.416, 5.884, 24.59], [8.744, 5.113, 14.984], [4.75, 2.881, 19.268], [1.432, 6.534, 20.767], [2.083, 2.102, 16.991], [10.048, 5.7, 20.4], [6.65, 2.144, 19.094], [8.416, 3.446, 24.646], [8.373, 3.831, 17.184], [10.163, 5.836, 22.634], [8.458, 1.765, 20.922], [8.416, 2.003, 23.121], [3.26, 9.384, 18.96], [1.415, 3.443, 24.649], [3.158, 0.587, 22.635], [9.899, 9.716, 18.506], [3.166, 5.838, 22.635], [10.161, 0.587, 22.636], [4.963, 8.398, 19.211], [4.915, 8.694, 24.643], [6.663, 0.588, 22.635], [6.271, 10.096, 16.747], [2.809, 4.016, 19.613], [1.413, 0.635, 24.594], [6.667, 5.838, 22.632], [6.668, 3.116, 22.832], [3.164, 9.841, 24.22], [4.776, 0.922, 16.814], [4.445, 6.026, 16.677], [4.336, 0.841, 11.767], [1.801, 1.399, 12.331], [2.726, 7.712, 16.591], [10.054, 6.63, 13.414], [6.676, 5.493, 16.389], [6.465, 6.18, 12.247], [8.274, 8.867, 17.018], [5.449, 2.758, 13.594], [6.686, 7.08, 19.041], [10.242, 10.355, 16.078], [6.959, 3.317, 15.174], [9.196, 10.142, 17.119], [9.855, 6.994, 18.907], [1.46, 8.123, 18.401], [2.858, 4.984, 15.34], [7.71, 4.474, 15.89], [5.302, 8.44, 17.132], [8.176, 0.782, 17.284], [1.38, 0.954, 14.542], [6.937, 10.049, 14.846]]}, "structure_after_r2SCAN": {"cell_angstrom": [10.5, 10.5, 30.0], "elements": "O O O O O O O O O O Si O O Si O Si O Si Si Si O O Si O Si Si O O O O O O O O O Si Si Si Si O O O O Si Si Si Si O O O O O O Si O Si Si Si O Si Si O O O Si O O O O O O O Hf O O Hf O O O Hf Hf O Hf O Hf Hf Hf Hf O Hf O O Hf O O O Hf Hf Hf O O O O O O O O O O O O Hf Hf O Hf Hf O O O Hf O O Hf O O O O O Hf O O O O O O Hf O O Hf O O O O Hf O La O O O La O La O La O O O P O La O P O O La O", "tags": "0000001010011001100101110011100000010111111100110101001010111010101111111112112222111122112121221122222111122212112212111111212121221221221122221111111111111111111111", "positions_angstrom": [[5.554, 1.892, 6.327], [6.562, 4.452, 5.819], [10.26, 9.547, 7.765], [0.335, 1.472, 8.883], [4.855, 10.169, 7.692], [3.696, 0.195, 5.351], [8.072, 7.795, 13.299], [0.95, 10.071, 5.438], [0.939, 8.374, 12.448], [6.982, 8.707, 7.793], [5.445, 3.518, 6.621], [1.18, 7.322, 14.981], [4.043, 2.03, 14.897], [2.313, 3.588, 6.255], [0.058, 5.784, 8.03], [3.515, 7.084, 9.598], [3.713, 7.021, 14.021], [0.138, 5.9, 6.416], [1.889, 1.726, 8.487], [7.615, 9.335, 13.358], [4.656, 7.613, 8.597], [2.43, 6.44, 8.594], [2.653, 7.949, 14.952], [8.013, 3.733, 9.704], [2.177, 0.62, 5.811], [10.296, 10.442, 9.093], [7.033, 3.879, 12.138], [1.495, 4.692, 10.263], [9.114, 2.304, 11.584], [8.821, 9.131, 5.734], [3.919, 3.954, 6.164], [5.776, 3.847, 8.211], [0.394, 7.495, 6.066], [2.238, 0.575, 7.42], [6.264, 9.827, 5.551], [5.706, 10.425, 11.363], [7.304, 8.705, 6.179], [3.097, 1.741, 11.309], [1.038, 5.946, 9.278], [9.19, 5.116, 11.762], [8.875, 0.149, 9.882], [6.403, 5.759, 10.123], [2.866, 8.278, 10.484], [3.466, 5.384, 13.96], [7.601, 5.665, 6.261], [6.919, 4.729, 9.015], [8.481, 0.846, 11.291], [2.854, 9.498, 14.582], [7.612, 5.646, 7.884], [3.829, 5.895, 10.716], [9.173, 5.46, 5.815], [8.663, 10.332, 12.559], [2.057, 3.175, 7.802], [10.387, 9.056, 6.222], [0.788, 9.752, 10.146], [5.102, 0.3, 6.207], [4.192, 2.01, 16.511], [5.566, 8.991, 8.557], [2.336, 5.107, 12.773], [1.27, 8.42, 10.916], [8.436, 3.791, 11.29], [7.103, 7.134, 5.724], [4.892, 3.29, 17.297], [1.957, 2.213, 5.389], [2.803, 4.721, 11.241], [1.336, 4.87, 5.905], [5.685, 9.514, 10.061], [6.158, 9.411, 12.546], [3.608, 3.314, 11.355], [0.497, 7.118, 10.244], [2.844, 1.481, 9.746], [6.846, 1.087, 11.274], [3.634, 0.006, 20.53], [10.728, 1.534, 18.86], [8.756, 4.416, 20.125], [1.985, 7.116, 23.083], [3.8, 1.4, 19.141], [8.98, 6.892, 20.969], [8.984, 5.75, 24.558], [10.735, 4.451, 24.187], [5.487, 1.867, 23.086], [5.487, 5.748, 24.555], [9.128, 2.814, 18.907], [7.157, 9.634, 18.856], [2.027, 2.515, 18.937], [8.862, 8.179, 19.145], [7.233, 9.7, 24.185], [7.237, 4.454, 24.186], [0.605, 4.006, 19.256], [7.223, 0.417, 20.49], [7.233, 8.227, 22.793], [5.531, 1.668, 21.008], [1.984, 1.865, 23.087], [1.91, 1.61, 20.89], [1.983, 8.556, 24.608], [8.982, 0.498, 24.562], [7.265, 5.683, 20.538], [10.702, 0.238, 20.474], [10.732, 9.702, 24.186], [3.736, 2.977, 22.801], [10.735, 2.977, 22.799], [8.982, 8.557, 24.605], [5.488, 3.307, 24.612], [8.975, 9.576, 20.629], [4.142, 6.606, 18.778], [5.485, 6.913, 20.974], [5.737, 4.466, 20.173], [5.481, 0.498, 24.557], [10.735, 8.227, 22.796], [3.734, 8.228, 22.795], [5.533, 9.636, 20.755], [8.984, 7.115, 23.08], [3.867, 5.593, 20.453], [4.939, 4.824, 13.516], [5.484, 7.116, 23.081], [3.736, 4.451, 24.188], [1.797, 9.537, 20.493], [1.985, 5.746, 24.556], [9.251, 4.872, 14.965], [5.3, 2.762, 19.237], [1.992, 6.416, 20.747], [2.599, 1.959, 17.007], [10.613, 5.593, 20.356], [7.2, 2.007, 19.076], [8.985, 3.308, 24.612], [8.796, 3.698, 17.177], [10.732, 5.698, 22.6], [9.018, 1.645, 20.899], [8.985, 1.865, 23.087], [3.812, 9.252, 18.946], [1.984, 3.305, 24.615], [3.727, 0.449, 22.601], [10.417, 9.599, 18.472], [3.735, 5.7, 22.601], [10.73, 0.449, 22.602], [5.514, 8.265, 19.17], [5.484, 8.556, 24.609], [7.232, 0.45, 22.601], [6.781, 9.994, 16.733], [3.356, 3.887, 19.625], [1.982, 0.497, 24.56], [7.236, 5.7, 22.598], [7.237, 2.978, 22.798], [3.733, 9.703, 24.186], [5.272, 0.796, 16.84], [4.903, 5.935, 16.556], [4.408, 0.813, 11.744], [1.956, 1.498, 12.366], [3.223, 7.696, 16.47], [10.272, 6.551, 13.396], [7.097, 5.278, 16.204], [6.482, 6.173, 12.234], [8.799, 8.733, 16.971], [5.897, 2.567, 13.548], [7.249, 6.943, 19.002], [10.785, 10.192, 16.059], [7.482, 3.047, 15.132], [9.717, 10.002, 17.079], [10.419, 6.884, 18.879], [2.003, 8.03, 18.296], [3.157, 4.885, 15.431], [8.17, 4.25, 15.819], [5.835, 8.326, 17.112], [8.712, 0.652, 17.223], [1.838, 0.885, 14.545], [7.277, 9.958, 14.807]]}, "run_times": ["melt and quench of 2 cells with the learned potential PET-MAD, 64 runs (166 atoms): 2,518 to 6,995 s each on 4 vCPUs (AMD EPYC, Intel Xeon).", "r²SCAN relaxation, 128 runs (166 atoms): 120 to 967 s each on 16 vCPUs (AMD EPYC, Intel Xeon).", "HSE06 single point, 4 runs (166 atoms): 465 to 1,938 s each on 16 vCPUs (AMD EPYC, Intel Xeon)."]}